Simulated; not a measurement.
{"formula": "Cs2SrUSe4", "space_group": "P2/m", "property": "refractive index and optical absorption", "method": {"name": "r²SCAN+rVV10 by independent particles, moved to HSE06's gap, without excitons, local fields, phonons or spin–orbit coupling", "program": "dft", "known_error": "We have no test on magnets, and in our tests on 54 other crystals with direct gaps over 1.2 eV, it missed the refractive index measured below the gap by 3% on average."}, "notes": ["Spin–orbit coupling, which is left out, splits a partly filled f shell, and may change the gap and this spectrum markedly.", "The onsets share the error of HSE06's gap. We have no test on such magnets, and in our tests on four magnetic dioxides of actinides HSE06 missed the measured gap by 0.3 eV on average.", "The remaining notes are on the crystal's structure and ground state.", "A partly filled 5f shell has several states in r²SCAN, and a calculation can end in one that is up to 0.1 eV per atom above the lowest, with another gap and another ranking of the magnetic orders.", "The ground state's moments on uranium are the spins alone, without the orbital moments that spin–orbit coupling brings. The real moments on uranium, and their order, may be quite different, or they may vanish.", "r²SCAN puts the filled 5f levels of uranium too high and the empty ones too low, so the real gap may be much wider than r²SCAN's.", "r²SCAN+rVV10 can choose the wrong magnetic order, or give one to a crystal that really has none."], "caution": "Some of these results are doubtful; see the notes after them.", "values": {"refractive_index_at_long_wavelengths": 2.1, "electronic_permittivity": 4.43, "refractive_index_at_589_nm": 2.2, "refractive_index_at_589_nm_by_polarisation": {"at 47° from c": 2.11, "at 30° from a": 2.22, "along b": 2.26}, "birefringence_at_long_wavelengths": 0.103, "birefringence_at_589_nm": 0.153, "abbe_number": null, "onset_of_direct_absorption_at_1_per_μm_eV": 2.96, "onset_above_band_gap_eV": 0.58, "onset_of_direct_absorption_at_10_per_μm_eV": 3.32, "direct_absorption_at_589_nm_per_μm": 0, "efficiency_of_an_ideal_solar_cell_0.5_μm_thick_by_direct_absorption_percent": 4.3}, "structure": {"cell": {"a": 7.608, "b": 4.398, "c": 8.66, "beta": 106.87}, "sites": [["Cs", "1a", 0, 0, 0], ["Cs", "1e", 0.5, 0.5, 0], ["Sr", "1f", 0, 0.5, 0.5], ["U", "1g", 0.5, 0, 0.5], ["Se", "2m", 0.2581, 0, 0.691], ["Se", "2n", 0.2894, 0.5, 0.3118]], "relaxed_in": "r²SCAN+rVV10", "starting_structure": "a calculated one from the Alexandria database"}, "ground_state": {"method": "r²SCAN+rVV10", "program": "dft", "energy_above_hull_meV_per_atom": 0, "magnetic_order": "antiferromagnetic"}, "notes_on_the_results": {"notes": ["Every transition is moved up by 1.77 eV, which makes the least direct gap 2.61 eV, as in HSE06. The band gap in HSE06 is 2.38 eV, and without phonons nothing is absorbed between the two.", "The transition across r²SCAN+rVV10's least direct gap is forbidden or nearly so: its Kane energy 2|p|²/m is under 0.01 eV. The first transition at that point whose mean Kane energy is 1 eV or more lies 2.73 eV higher.", "Direct absorption that is under 1 per μm, but can still matter in a thick piece, begins at the least direct gap of 2.61 eV.", "Some polarisation reaches 1 per μm at 2.91 eV, and each has done so by 3.18 eV. But they don't all reach it at once until 3.67 eV.", "Up to 10 eV, the mean ε₂, smoothed by 0.1 eV, has peaks of 1.3 at 3.4 eV, 1.6 at 4.1 eV, 4.8 at 6.1 eV and 6.0 at 8.4 eV.", "The mean index rises by 0.0856 from 656 to 486 nm, for an Abbe number of 14.0, which doesn't count, since the crystal absorbs at or near those wavelengths.", "Sunlight (AM1.5G) offers 7.8 mA/cm² above the band gap of 2.38 eV, of which a film 500 nm thick on a mirror, with no reflection at its front, absorbs 2.3 by direct transitions. With only the radiative loss of a perfect absorber with that gap, a film's efficiency would be 4.3%. That is as uncertain as the absorption near the edge.", "The shift exceeds the gap that it corrects, so the strength of the absorption near the edge is uncertain. Where that absorption is strong, the index is uncertain too, even at long wavelengths. In a magnet one shift for all transitions is crude, and those within an ion's own shell, which colour many such crystals, are missing. With uranium, spin–orbit coupling could lower the edge by anything from almost nothing to about 1.2 eV, and no value from this spectrum is corrected for that. If p, d or f levels of uranium form a band edge, spin–orbit coupling mixes them, which can brighten a weak or forbidden transition, though not one that parity forbids, and can shrink the spread between polarisations. r²SCAN+rVV10 misplaces the f levels of uranium, so the transitions from or to them are unreliable."]}, "run_times": {"this_property": ["HSE06 single point with band energies (16 atoms, 18 k-points, bands at 7 k-points, spin-polarised): 28 min on 16 vCPUs (Intel Xeon).", "HSE06 single point with band energies (16 atoms, 18 k-points, bands at 7 k-points, spin-polarised): 13 min on 32 vCPUs (Intel Xeon).", "PBEsol+U single point, 2 runs (16 atoms, 6 k-points, spin-polarised): 13 s to 2.1 min each on 4 vCPUs (AMD EPYC).", "PBEsol+U search for the lowest filling of the orbitals (16 atoms, 6 k-points, spin-polarised, light settings): 2.7 min on 4 vCPUs (AMD EPYC).", "r²SCAN+rVV10 single point with independent-particle optics (16 atoms, 72 k-points, 129 empty bands, k·p interpolation between the k-points, spin-polarised): 29 min on 32 vCPUs (Intel Xeon).", "r²SCAN+rVV10 single point with independent-particle optics (16 atoms, 72 k-points, 1 k-point for the optics, 61 empty bands, spin-polarised): 5.9 min on 16 vCPUs (Intel Xeon).", "Together these used 32 vCPU-hours."]}}